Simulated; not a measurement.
{"material": "amorphous Ga₅₆In₃₄Sn₁₀ oxide", "family": "amorphous oxide semiconductors", "design": {"base": "Ga", "second": "In", "second_percent": 34, "third": "Sn", "third_percent": 10, "fourth": null, "fourth_percent": 0}, "nominal_atomic_percent": {"Ga": 21.96, "In": 13.33, "O": 60.78, "Sn": 3.92}, "method": "One cell of this glass, which learned potentials quenched from the melt and DFT then relaxed. One cell's values scatter about the glass's. Springs kept the hot anions from pairing. So fast a quench leaves more disorder than a real glass has, and the composition may really crystallise or unmix. VASP then calculated the cells in r²SCAN+rVV10 at one k-point, without spin. A cell counts as relaxed if no force is over 0.15 eV/Å. A learned potential proposes how the ions follow a strain or a field, and directions in which it slides are pinned. That can leave one cell's modulus a fifth too high. The moduli are Voigt's averages, an upper bound. Neighbours are counted within 1.32 times the cation's usual distance to its three nearest anions, and their means are over the cations. The mean bond length averages each kind of bond's median. The formation energy is from the elements' crystals and molecules, whose runs had their own cutoff and k-meshes, with no correction. The electrons' responses are plain r²SCAN's. The spectrum is of independent electrons on a finer mesh, with the empty bands raised by HSE06's shift. Tauc's line is fitted where α is 30,000 to 200,000 per cm, and no gap is given where it ends well below the cells' lowest transitions. The index is at 633 nm, from ε∞ in a finite field, with that spectrum's dispersion.", "check_against_measurements": {"summary": "Against measurements on dense films and bulk glasses of oxides and oxynitrides, this method's mean error, and its root-mean-square error in a change, were: density 1% low and 5% (45 cases); Young's modulus 18% low and 21% (29 cases); index 1% high and 3% (34 cases); dielectric constant κ 3% low and 37% (76 cases); Tauc gap 13% low and 23% (31 cases, and 1 with no value). Over amorphous materials of all sorts, they were 1% high and 2% for 50 bond lengths, and 1% high and 13% for 53 coordination numbers. No formation energy or thermal conductivity was compared.", "properties": {"density": {"bar": "met", "least_change_taken_as_resolved": "12%"}, "Young's modulus": {"bar": "missed, with an error in a change of 21% (23% among films), against a bar of 11% and 64% for predicting no change", "least_change_taken_as_resolved": "26%"}, "refractive index": {"bar": "missed, with an error in a change of 4.1% among films, against a bar of 3.5% and 19% for predicting no change", "least_change_taken_as_resolved": "7%"}, "dielectric constant κ": {"bar": "missed, with an error in a change of 37% (45% among films), against a bar of 15% and 90% for predicting no change", "least_change_taken_as_resolved": "57%"}, "mean bond length": {"bar": "missed, with an error in a change of 2.7% among films, against a bar of 2% and 22% for predicting no change", "least_change_taken_as_resolved": "4%"}, "mean coordination number": {"bar": "missed, with an error in a change of 13% (15% among films), against a bar of 10% and 69% for predicting no change", "least_change_taken_as_resolved": "17%"}}}, "atoms_in_the_cell": {"Ga": 23, "In": 13, "O": 62, "Sn": 4}, "density_g_per_cm3": 5.913, "youngs_modulus_gpa": 102.243, "mean_coordination": 5.025, "mean_bond_length_angstrom": 2.0, "formation_energy_ev_per_atom": -1.889, "bulk_modulus_gpa": 103.672, "shear_modulus_gpa": 38.275, "failures": [], "structure_from_the_learned_potential": {"cubic_cell_side_angstrom": 10.874, "positions_angstrom": {"Ga": [[6.601, 0.654, 9.748], [6.092, 5.323, 5.587], [7.775, 9.061, 8.682], [4.861, 7.061, 2.735], [1.144, 1.617, 0.427], [4.497, 4.979, 8.13], [0.252, 7.24, 6.022], [4.515, 9.629, 9.145], [10.017, 3.35, 5.863], [7.081, 2.037, 4.962], [4.291, 10.26, 4.396], [9.29, 7.95, 3.053], [9.739, 0.467, 9.527], [2.309, 4.803, 2.106], [2.23, 4.219, 9.66], [3.872, 2.546, 0.502], [7.198, 3.028, 7.791], [10.4, 5.41, 3.824], [6.472, 1.684, 2.063], [7.099, 8.296, 5.5], [10.76, 8.299, 8.61], [1.052, 2.007, 8.068], [9.782, 2.773, 2.366]], "In": [[8.416, 5.804, 7.809], [6.83, 9.71, 2.237], [4.339, 1.585, 7.078], [7.255, 4.845, 2.761], [3.206, 10.112, 1.35], [8.977, 0.098, 6.478], [10.71, 9.179, 0.639], [10.592, 5.939, 0.322], [1.898, 7.457, 3.335], [2.829, 2.156, 3.785], [6.38, 6.763, 10.614], [2.819, 7.125, 9.78], [2.185, 4.708, 6.084]], "O": [[2.464, 5.451, 8.269], [2.825, 9.668, 5.46], [1.777, 5.417, 0.084], [1.436, 9.063, 2.063], [3.924, 3.523, 9.839], [4.948, 2.617, 1.956], [7.732, 8.69, 3.809], [0.909, 8.816, 7.196], [9.281, 5.101, 9.68], [6.953, 2.612, 9.592], [10.848, 5.325, 5.613], [4.86, 10.194, 2.638], [6.907, 0.809, 3.614], [0.129, 1.471, 2.076], [8.067, 0.302, 8.606], [8.905, 1.797, 5.414], [4.298, 1.167, 4.996], [0.771, 7.709, 10.1], [2.58, 4.168, 4.014], [5.426, 9.123, 5.627], [8.785, 3.796, 7.21], [3.836, 8.054, 3.914], [4.528, 6.058, 6.378], [10.062, 3.577, 3.974], [2.402, 0.831, 7.604], [2.073, 6.851, 5.579], [0.759, 3.235, 6.791], [7.56, 7.257, 9.023], [8.79, 6.1, 3.344], [1.114, 2.746, 9.727], [6.793, 0.402, 0.759], [0.788, 5.808, 2.527], [6.313, 4.645, 7.59], [10.069, 7.02, 7.516], [2.939, 0.965, 0.211], [9.555, 7.545, 1.201], [6.465, 1.746, 6.7], [1.136, 1.251, 4.913], [8.051, 9.199, 6.821], [6.062, 7.808, 1.515], [2.431, 0.285, 2.994], [6.299, 9.476, 9.705], [9.502, 9.328, 9.497], [10.772, 7.65, 4.217], [9.734, 9.852, 2.459], [4.693, 6.198, 9.576], [7.923, 2.866, 1.977], [10.621, 0.666, 7.784], [6.805, 3.815, 4.647], [2.294, 3.071, 1.498], [9.942, 4.157, 1.188], [5.816, 5.947, 3.771], [10.517, 10.11, 5.203], [7.064, 5.006, 0.665], [4.925, 0.56, 8.852], [9.476, 1.938, 10.578], [3.365, 6.32, 1.983], [3.606, 8.925, 10.608], [7.407, 6.574, 6.025], [3.671, 8.429, 8.032], [3.773, 3.568, 7.006], [0.428, 0.038, 10.536]], "Sn": [[8.413, 3.622, 10.744], [3.771, 7.92, 6.088], [1.298, 10.604, 6.335], [0.42, 10.811, 3.407]]}}, "structure_relaxed_by_dft": {"cubic_cell_side_angstrom": 10.862, "positions_angstrom": {"Ga": [[6.59, 0.662, 9.737], [6.076, 5.302, 5.591], [7.757, 9.044, 8.67], [4.867, 7.074, 2.723], [1.156, 1.613, 0.432], [4.491, 4.972, 8.117], [0.243, 7.238, 6.022], [4.493, 9.63, 9.149], [10.02, 3.345, 5.846], [7.06, 2.016, 4.958], [4.297, 10.251, 4.382], [9.263, 7.936, 3.052], [9.728, 0.478, 9.519], [2.312, 4.81, 2.078], [2.212, 4.214, 9.63], [3.871, 2.536, 0.479], [7.201, 3.004, 7.784], [10.385, 5.399, 3.808], [6.449, 1.677, 2.08], [7.089, 8.268, 5.499], [10.749, 8.297, 8.61], [1.058, 2.001, 8.058], [9.761, 2.749, 2.355]], "In": [[8.411, 5.782, 7.794], [6.864, 9.703, 2.215], [4.33, 1.593, 7.069], [7.229, 4.839, 2.768], [3.216, 10.086, 1.365], [8.957, 0.1, 6.466], [10.67, 9.177, 0.64], [10.577, 5.935, 0.315], [1.893, 7.454, 3.333], [2.863, 2.165, 3.762], [6.374, 6.756, 10.597], [2.815, 7.117, 9.774], [2.182, 4.71, 6.06]], "O": [[2.441, 5.456, 8.246], [2.824, 9.668, 5.464], [1.776, 5.41, 0.082], [1.4, 9.079, 2.087], [3.918, 3.511, 9.794], [4.91, 2.606, 1.979], [7.708, 8.674, 3.81], [0.899, 8.816, 7.183], [9.261, 5.091, 9.668], [6.939, 2.617, 9.597], [10.828, 5.317, 5.609], [4.89, 10.166, 2.625], [6.914, 0.774, 3.613], [0.139, 1.45, 2.078], [8.057, 0.316, 8.584], [8.897, 1.794, 5.396], [4.323, 1.18, 4.984], [0.772, 7.716, 10.11], [2.581, 4.178, 3.987], [5.42, 9.114, 5.637], [8.793, 3.77, 7.21], [3.827, 8.067, 3.902], [4.525, 6.07, 6.385], [10.066, 3.561, 3.958], [2.411, 0.821, 7.599], [2.07, 6.851, 5.57], [0.781, 3.229, 6.773], [7.531, 7.236, 8.99], [8.766, 6.085, 3.339], [1.092, 2.74, 9.721], [6.793, 0.418, 0.756], [0.784, 5.815, 2.509], [6.306, 4.623, 7.571], [10.062, 7.001, 7.53], [2.953, 0.941, 0.205], [9.524, 7.531, 1.192], [6.455, 1.716, 6.703], [1.152, 1.254, 4.896], [8.057, 9.175, 6.812], [6.087, 7.803, 1.51], [2.466, 0.279, 3.002], [6.287, 9.468, 9.704], [9.476, 9.319, 9.506], [10.751, 7.645, 4.212], [9.686, 9.852, 2.451], [4.683, 6.179, 9.573], [7.898, 2.864, 1.988], [10.607, 0.664, 7.77], [6.778, 3.795, 4.641], [2.284, 3.064, 1.475], [9.932, 4.153, 1.187], [5.795, 5.947, 3.779], [10.501, 10.102, 5.188], [7.038, 4.997, 0.67], [4.906, 0.577, 8.851], [9.445, 1.927, 10.598], [3.366, 6.34, 1.955], [3.606, 8.895, 10.616], [7.418, 6.542, 6.012], [3.649, 8.423, 8.036], [3.774, 3.574, 6.96], [0.44, 0.034, 10.516]], "Sn": [[8.392, 3.622, 10.742], [3.761, 7.923, 6.09], [1.29, 10.604, 6.322], [0.436, 10.778, 3.395]]}}, "run_times": ["melt and quench on the learned potential PET-MAD-S 1.6 (with VASP's single points, to correct its pressure), 6 runs (97 to 102 atoms): 1,913 to 3,646 s each on 16 vCPUs (AMD EPYC, Intel Xeon).", "r²SCAN+rVV10 relaxation in VASP, 6 runs (97 to 102 atoms): 878 to 4,714 s each on 16 vCPUs (AMD EPYC, Intel Xeon).", "r²SCAN response to a field in VASP, 4 runs (97 to 102 atoms): 1,621 to 2,970 s each on 16 vCPUs (AMD EPYC, Intel Xeon).", "r²SCAN+rVV10 force constants in VASP, 4 runs (97 to 102 atoms): 1,432 to 2,077 s each on 16 vCPUs (AMD EPYC, Intel Xeon).", "r²SCAN+rVV10 elastic constants in VASP, 6 runs (97 to 102 atoms): 1,476 to 3,312 s each on 16 vCPUs (AMD EPYC, Intel Xeon).", "HSE06 levels in VASP, 4 runs (97 to 102 atoms): 170 to 374 s each on 16 vCPUs (AMD EPYC).", "r²SCAN optical spectrum in VASP, 4 runs (97 to 102 atoms): 1,302 to 1,895 s each on 16 vCPUs (AMD EPYC, Intel Xeon)."]}